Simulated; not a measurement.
{"formula": "Ba6PN", "space_group": "C2/m", "property": "Bader charges", "method": {"name": "r²SCAN+rVV10, with Bader's analysis of the density", "program": "our DFT code", "known_error": "In our tests on over 100 crystals, our DFT code's and VASP's mean charges of an element differed by 0.01 e in the median, and by about 0.3 e at most, in perchlorates, where our DFT code's match a calculation with all the electrons."}, "notes": ["Sites are numbered by element in the order of the structure's list, and are given only where an element's atoms differ by 0.05 e or more.", "A Bader charge is not an oxidation state: in a salt it's usually smaller, and in an alloy it also counts how the atoms share the space.", "Our own script averages the atoms' charges, and gives any maximum of the density on a bond between two like atoms of a non-metal or metalloid to those atoms.", "Electrons between the atoms, as in an electride, count as an atom's unless the density has a maximum there.", "The remaining notes are on the crystal's structure and ground state.", "r²SCAN+rVV10 can give a metal moments that are too large, or that the real one lacks, and can choose the wrong order."], "caution": "The crystal's structure or ground state is in some doubt; see the notes after the results.", "structure": {"cell": {"a": 7.697, "b": 13.759, "c": 7.215, "beta": 108.4}, "sites": [["Ba", "4i", 0.2451, 0, 0.7068], ["Ba", "8j", 0.1979, 0.3576, 0.7483], ["P", "2a", 0, 0, 0], ["N", "2d", 0, 0.5, 0.5]], "relaxed_in": "r²SCAN+rVV10", "starting_structure": "a calculated one from the Alexandria database"}, "values": {"mean_charges_e": {"Ba": 0.64, "P": -1.94, "N": -1.87}, "charges_of_unlike_sites_e": {"Ba1": 0.22, "Ba2": 0.84}, "mean_basin_volumes_Å3": {"Ba": 49.4, "P": 45.0, "N": 20.9}}, "ground_state": {"method": "r²SCAN+rVV10", "program": "our DFT code", "energy_above_hull_meV_per_atom": 65, "magnetic_order": "ferromagnetic", "kind_of_order_is_decided_in_this_method": false}, "notes_on_the_results": {"notes": ["The remaining notes are on the crystal's structure and ground state.", "The magnetic order is undecided, since a rougher run with opposed spins, which are slight within the atomic spheres, ended near or below parallel spins and wasn't followed up."]}, "run_times": {"this_property": ["Our DFT code, r²SCAN+rVV10 single point with Bader charges, 2 runs (8 atoms, 270 k-points, spin-polarised): 3.9 to 6.3 min each on 16 vCPUs (AMD EPYC)."]}}